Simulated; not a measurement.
{"formula": "Hg2Ta2O7", "space_group": "Fd-3m", "property": "refractive index and optical absorption", "method": {"name": "r²SCAN by independent particles, moved to HSE06's gap, without excitons, local fields, phonons or spin–orbit coupling", "program": "dft", "known_error": "In our tests on 54 crystals with direct gaps over 1.2 eV, it missed the refractive index measured below the gap by 3% on average, while Abbe numbers were about a quarter too high, and absorption near the edge was often only half the measured."}, "notes": ["The onsets share the error of HSE06's gap. In our tests on 25 oxides of early transition metals to which it gave 2 to 4 eV, HSE06 missed the measured gap, mostly an edge of absorption, by 0.4 eV on average, and was usually too wide."], "caution": "Some of these results are doubtful; see the notes after them.", "structure": {"origin_choice": 2, "cell": {"a": 10.482}, "sites": [["Hg", "16c", 0, 0, 0], ["Ta", "16d", 0.5, 0.5, 0.5], ["O", "8a", 0.125, 0.125, 0.125], ["O", "48f", 0.4353, 0.125, 0.125]], "relaxed_in": "r²SCAN", "starting_structure": "a calculated one from the Open Quantum Materials Database"}, "values": {"refractive_index_at_long_wavelengths": 2.32, "electronic_permittivity": 5.39, "refractive_index_at_589_nm": 2.44, "abbe_number": null, "onset_of_direct_absorption_at_1_per_μm_eV": 2.71, "onset_above_band_gap_eV": 0.62, "onset_of_direct_absorption_at_10_per_μm_eV": 3.87, "direct_absorption_at_589_nm_per_μm": 0, "efficiency_of_an_ideal_solar_cell_0.5_μm_thick_by_direct_absorption_percent": 6.2}, "ground_state": {"method": "r²SCAN", "program": "dft", "energy_above_hull_meV_per_atom": 0, "magnetic_order": "none"}, "notes_on_the_results": {"notes": ["Every transition is moved up by 1.08 eV, which makes the least direct gap 2.68 eV, as in HSE06. The band gap in HSE06 is 2.09 eV, and without phonons nothing is absorbed between the two.", "The transition across r²SCAN's least direct gap, at Γ, is allowed: its Kane energy 2|p|²/m is 2.54 eV, as a mean over polarisations. That is summed over the 3 transitions within about 0.03 eV of the lowest.", "Up to 10 eV, the mean ε₂, smoothed by 0.1 eV, has peaks of 3.7 at 4.5 eV, 10 at 6.1 eV and 3.5 at 9.3 eV.", "The index rises by 0.1220 from 656 to 486 nm, for an Abbe number of 11.8, which doesn't count, since the crystal absorbs at or near those wavelengths.", "Sunlight (AM1.5G) offers 12.6 mA/cm² above the band gap of 2.09 eV, of which a film 500 nm thick on a mirror, with no reflection at its front, absorbs 3.8 by direct transitions. With only the radiative loss of a perfect absorber with that gap, a film's efficiency would be 6.2%. With so indirect a gap a real film also absorbs with a phonon's help, as silicon does, and could be far more efficient.", "Spin–orbit coupling, which is left out, narrows the least direct gap by 0.11 eV, and may move the onsets by as much.", "The remaining notes are on the crystal's structure and ground state.", "At its size, the gap in r²SCAN is typically 20 to 40% too narrow, by our tests, and can be under half the real one."]}, "run_times": {"this_property": ["HSE06 single point with band energies (22 atoms, 4×4×4 k-mesh, bands at 1 k-point): 20 s on 16 vCPUs (Intel Xeon).", "r²SCAN single point with independent-particle optics (22 atoms, 4×4×4 k-mesh, 192 bands, k·p interpolation between the k-points): 62 s on 4 vCPUs (Intel Xeon).", "r²SCAN single point with independent-particle optics (22 atoms, 4×4×4 k-mesh, 1 k-point for the optics, 51 empty bands): 15 s on 4 vCPUs (Intel Xeon).", "Together these used 10 vCPU-minutes."]}}